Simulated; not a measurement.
{"series": "Sb in place of As at the dislocations of AlAs", "what_changes": "the dislocation", "about": "These values are gathered from the members' own records, and the series may have further members that aren't given here. A pair of members is compared in the methods that have both. The methods disagree on it if two put it in opposite orders, each by more than any stated margin, and it's otherwise too close to tell if one is within that margin. Signs are counted likewise. A percentage is null where the mean size is within the margin. Agreement between methods doesn't show that they're right.", "quantities": [{"quantity": "the binding energy at the best place found, with the Fermi level at mid-gap unless a note says otherwise, in eV (positive for attraction)", "methods_and_checks": ["Plane-wave PAW DFT, on periodic arrays of dislocations 1 to 4 nm apart. r²SCAN relaxed the structures, and the other methods are single points. This kind of calculation missed its small check against measurements. In Si, r²SCAN binds neutral O 44% and neutral B 90% more strongly than measured, and neutral Au 53% more weakly, though measurements average over sites. A weaker check of sites, mostly against images of nitride alloys, passed with 9 of 10: in eight cases in GaN, AlN and diamond (four from one experiment) r²SCAN puts the solute on the observed side of the core, as its size alone would, and in GaN it picks the dislocation that gathers more Al, but not the one that gathers more Mg. Binding energies in other hosts, and the charge levels, are unchecked."], "members": [{"member": "90° Shockley partial (Al core; double period)", "note": "Its charge is +2 at the core and 0 in the perfect crystal. Its record lists doubts."}, {"member": "90° Shockley partial (As core; double period)", "r²SCAN": 0.48, "HSE06": 0.47, "dielectric-dependent r²SCAN hybrid": 0.49}, {"member": "30° Shockley partial (Al core)", "r²SCAN": 0.26, "HSE06": 0.25, "dielectric-dependent r²SCAN hybrid": 0.27}, {"member": "30° Shockley partial (As core)", "r²SCAN": 0.37, "dielectric-dependent r²SCAN hybrid": 0.37}, {"member": "perfect 60° dislocation (Al core)", "r²SCAN": 0.62, "HSE06": 0.6, "dielectric-dependent r²SCAN hybrid": 0.63}, {"member": "perfect 60° dislocation (As core)", "HSE06": 0.38, "dielectric-dependent r²SCAN hybrid": 0.4}]}]}